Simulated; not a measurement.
{"formula": "Dy2O2S", "space_group": "P-3m1", "property": "elastic stiffness", "method": {"name": "r²SCAN, from the stresses under strains of about 1% with the atoms relaxed, at 0 K", "program": "our DFT code", "known_error": "In our tests of r²SCAN on semiconductors and insulators without moments, the bulk modulus was typically 6% from the measured one (167 crystals), and the shear modulus 4%, mostly too high (57)."}, "notes": ["The constants are the independent ones, in Voigt's notation, with x along a and y in the plane of a and b.", "The first three moduli are a polycrystal's, as Hill's means of Reuss's and Voigt's bounds, and they give the sound speeds and the Debye temperature. The hydrostatic bulk modulus is a single crystal's, in the limit of zero pressure. The minimum conductivity is Cahill's estimate of what vibrations alone would carry in the same solid fully disordered, at high temperature, and isn't the crystal's.", "An elastically stable crystal can still have unstable vibrations.", "With 4f held in the core, any softening from those electrons' order or their response to a strain is left out. In our tests on 19 such crystals of trivalent lanthanides, eight of them elements, the bulk modulus was typically 4% from the measured one.", "The remaining notes are on the crystal's structure and ground state.", "Dy is calculated as trivalent, with its 4f electrons held in the core, so their moment and levels are left out. Its PAW file is pslibrary's, regenerated with an added f projector that was set by agreement with VASP.", "The gap in r²SCAN is usually too narrow, but the 4f levels that are left out, above all Pr's and Tb's, can really lie inside a wide gap, and make the real one narrower still."], "caution": "The crystal's structure or ground state is in some doubt; see the notes after the results.", "values": {"bulk_modulus_GPa": 132, "shear_modulus_GPa": 72.7, "young_modulus_GPa": 184, "poisson_ratio": 0.27, "elastically_stable": true, "elastic_constants_GPa": {"C11": 224, "C12": 97.3, "C13": 82.4, "C33": 218, "C44": 85.1, "C14": 4.6}, "density_g_per_cm3": 7.91, "hydrostatic_bulk_modulus_GPa": 132, "bulk_modulus_bounds_GPa": [132, 132], "shear_modulus_bounds_GPa": [71.9, 73.5], "universal_anisotropy_index": 0.11, "bulk_over_shear_modulus": 1.82, "young_moduli_along_x_y_z_GPa": [169, 169, 175], "linear_compressibilities_along_x_y_z_per_TPa": [2.4, 2.4, 2.77], "longitudinal_sound_speed_km_per_s": 5.38, "transverse_sound_speed_km_per_s": 3.03, "mean_sound_speed_km_per_s": 3.37, "debye_temperature_K": 396, "minimum_lattice_thermal_conductivity_W_per_m_K": 0.99}, "measured": ["Measured: density 7.88 g/cm³ (X-ray)."], "structure": {"cell": {"a": 3.786, "c": 6.583}, "sites": [["Dy", "2d", "1/3", "2/3", 0.283], ["O", "2d", "1/3", "2/3", 0.6289], ["S", "1a", 0, 0, 0]], "relaxed_in": "r²SCAN", "starting_structure": "a calculated one from the Materials Project"}, "ground_state": {"method": "r²SCAN", "program": "our DFT code", "energy_above_hull_meV_per_atom": 0, "magnetic_order_without_4f_moments": "none"}, "notes_on_the_results": {"notes": ["The remaining notes are on the crystal's structure and ground state.", "Learned potentials relaxed some other structures of this formula and put them higher, and DFT didn't calculate them, so one may still be lower."]}, "run_times": {"this_property": ["Our DFT code, r²SCAN relaxation in a fixed cell for the elastic constants, 4 runs (5 atoms, 288 k-points, 4 steps): 6 to 35 s each on 4 vCPUs (AMD EPYC), summing to 57 s."]}}